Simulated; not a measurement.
{"formula": "Fe2NiPt", "space_group": "P4/mmm", "property": "relaxed structure and formation energy", "method": {"name": "r²SCAN", "program": "dft", "known_error": "On magnetic metals in our tests, it missed measured formation enthalpies by 0.08 eV per atom and volumes by 2% on average. Its competing phases and elements may have used any of our builds. Put on one zero, their energies agreed within 0.13 meV per atom in nine of ten, but about one magnetic run in fifty ended in another state."}, "notes": ["A learned potential took the relaxation's first steps, and DFT finished it. No distortion of lower symmetry was looked for, except any that an order of spins or orbitals brings, so the crystal may be unstable against one.", "The values with spin–orbit coupling rest on a further run, with no atom moved and the spins started along c. All the others leave it out.", "The hull is built from a list of measured and predicted phases of these elements, in the same method. Most of those were relaxed by a learned potential and then loosely by DFT, which in a few left the potential's cell as it was.", "In our tests the cohesive energies of 22 transition metals missed by 0.4 eV per atom on average, and a compound carries its elements' errors in proportion.", "The states at the Fermi level are averaged over about 0.1 eV.", "The formation energy is relative to ferromagnetic bcc Fe, ferromagnetic fcc Ni and fcc Pt.", "Our list of phases has no other structure of this formula, so none was compared.", "r²SCAN puts the magnetic metals Cr, Fe and Co too low in energy beside many of their compounds, so one that has been made can seem unstable, most of all where that element is among its competing phases. In our tests, the formation energies of CoSb, Co₂P, Zr₂Co, HfCo₂, FeGe, FeSi and Cr₃Si lay about 0.1 to 0.2 eV per atom above measured ones, but those of Pt's alloys with Cr or Fe (CrPt₃, FePt, FePt₃ and Fe₃Pt) lay about as far below.", "r²SCAN can give a metal moments that are too large, or that the real one lacks, and can choose the wrong order."], "structure": {"cell": {"a": 3.688, "c": 3.705}, "sites": [["Fe", "2e", 0, 0.5, 0.5], ["Ni", "1a", 0, 0, 0], ["Pt", "1c", 0.5, 0.5, 0]], "relaxed_in": "r²SCAN", "before_relaxation": {"source": "a calculated one from the Alexandria database", "space_group": "P4/mmm", "cell": {"a": 3.707, "c": 3.725}, "sites": [["Fe", "2e", 0, 0.5, 0.5], ["Ni", "1a", 0, 0, 0], ["Pt", "1c", 0.5, 0.5, 0]]}}, "values": {"formation_energy_eV_per_atom": -0.246, "energy_above_hull_meV_per_atom": 0, "cohesive_energy_eV_per_atom": 5.16, "band_gap_eV": 0.0, "states_at_fermi_level_per_eV_per_atom": 0.63, "unenhanced_sommerfeld_coefficient_mJ_per_K2_per_mol_of_atoms": 1.48, "density_g_per_cm3": 12.04, "volume_Å3_per_atom": 12.6, "magnetic_order": "ferromagnetic", "kind_of_order_is_decided_in_this_method": true, "net_moment_μB_per_formula_unit": 7.11, "formation_energy_with_spin_orbit_eV_per_atom": -0.242, "band_gap_with_spin_orbit_eV": 0.0, "states_at_fermi_level_with_spin_orbit_per_eV_per_atom": 0.63, "dimensions_of_bonding": 3, "is_polar": false, "nearest_neighbours_Å": {"Fe–Fe": 2.61, "Ni–Pt": 2.61}, "neighbours": {"Fe": "4 Fe at 2.61 Å, 4 Ni at 2.61 Å and 4 Pt at 2.61 Å [cuboctahedron]", "Ni": "4 Pt at 2.61 Å and 8 Fe at 2.61 Å [cuboctahedron]", "Pt": "4 Ni at 2.61 Å and 8 Fe at 2.61 Å [cuboctahedron]"}, "shortest_distances_of_other_pairs_Å": {"Ni–Ni": 3.69, "Pt–Pt": 3.69}, "lowest_mixture_of_other_formulas": [{"formula": "Fe3Ni3Pt2", "space_group": "Pmmm", "share_of_atoms": 0.667, "formation_energy_eV_per_atom": -0.244, "structure_is_from": "the Materials Project"}, {"formula": "Fe3Pt", "space_group": "Pm-3n", "share_of_atoms": 0.333, "formation_energy_eV_per_atom": -0.207, "structure_is_from": "Alexandria"}], "energy_above_that_mixture_meV_per_atom": -14}, "notes_on_the_results": {"notes": ["The Fe₃Pt in the mixture lies 52 meV per atom below a measured form, which is in space group Pm-3m (COD 1523353).", "The relaxed crystal is itself among the listed phases, one from Alexandria."]}, "run_times": {"relaxation_and_ground_state": ["The learned potential PET-OMat, first guess at the structure, which DFT may not use (4 atoms): 10 s on 4 vCPUs (AMD EPYC).", "r²SCAN single point, 18 runs: from 7 s (4 atoms, 192 k-points, spin-polarised) to 69 s (16 atoms, 192 k-points, spin-polarised, light settings) on 4 vCPUs (Intel Xeon), summing to 9.0 min.", "r²SCAN relaxation (4 atoms, 686 k-points, spin-polarised, 6 steps): 38 s on 4 vCPUs (Intel Xeon).", "r²SCAN relaxation, 2 runs (spin-polarised, 5 steps): 18 s (8 atoms, 384 k-points) and 22 s (4 atoms, 4,056 k-points) on 16 vCPUs (Intel Xeon).", "r²SCAN relaxation (4 atoms, 686 k-points, spin-polarised, 9 steps): 8.0 min on 4 vCPUs (Intel Xeon).", "r²SCAN relaxation (4 atoms, 686 k-points, spin-polarised, 2 steps): 24 s on 16 vCPUs (Intel Xeon).", "r²SCAN single point with band energies (4 atoms, 4,056 k-points, bands at 370 k-points, spin-polarised): 14 s on 16 vCPUs (Intel Xeon).", "r²SCAN single point with density of states (4 atoms, 2,662 k-points, spin-polarised): 54 s on 4 vCPUs (Intel Xeon).", "r²SCAN+SOC single point with density of states (4 atoms, 2,662 k-points): 13 s on 16 vCPUs (AMD EPYC).", "Together these used 99 vCPU-minutes."]}}